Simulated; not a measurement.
{"formula": "EuOs4Sb12", "space_group": "Im-3", "property": "the elastic constants, and the bulk, shear and Young's moduli, in a hybrid", "method": {"name": "small strains in a hybrid, starting from the crystal as relaxed in PBE0", "program": "dft", "run_in": "PBE0", "as_run": ["The DFT code strained the relaxed crystal in PBE0. Its stresses aren't corrected for its coarse k-mesh, since we make no such correction for a magnetic insulator."], "in_general": "The crystal is strained slightly along each independent direction, in the hybrid that relaxed it and its own magnetic order. Each cell's atoms are relaxed on a coarse k-mesh, and r²SCAN's change of stress on a fine one corrects for that, except in a magnetic or correlated insulator, or where a strain nearly closes r²SCAN's gap. The moduli are Hill's means at 0 K. The DFT code relaxes the crystal and each strained cell's atoms, and gives the stresses. Our own scripts combine them and fit the constants."}, "notes": ["The DFT code strained the relaxed crystal in PBE0. Its stresses aren't corrected for its coarse k-mesh, since we make no such correction for a magnetic insulator."], "values": {"bulk_modulus_in_GPa": 117, "shear_modulus_in_GPa": 66, "Young's_modulus_in_GPa": 168}, "structure": {"cell": {"a": 9.31}, "sites": [["Eu", "2a", 0, 0, 0], ["Os", "8c", 0.25, 0.25, 0.25], ["Sb", "24g", 0, 0.1576, 0.3436]], "relaxed_in": "PBE0", "starting_structure": "a calculated one from the Materials Project"}, "notes_on_the_results": {"notes": ["Elastic constants in GPa (atoms relaxed under strains of about 1%): C₁₁ = 236, C₁₂ = 57.6, C₄₄ = 54.5.", "A polycrystal, by Hill's mean: bulk modulus 117 GPa, shear modulus 66.5 GPa, Young's modulus 168 GPa, Poisson's ratio 0.26."]}, "run_times": {"this_calculation": ["PBE0 relaxation in a fixed cell for the elastic constants, 3 runs (34 atoms, 4 k-points, spin-polarised): from 36 s (3 steps) to 2.3 min (5 steps) on 32 vCPUs (AMD EPYC), summing to 4.3 min."]}}